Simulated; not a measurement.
{"formula": "Cu2SO4", "space_group": "Fddd", "property": "surface energy and band edges", "of": {"face": "(0 0 1)", "termination": "CuO2, with S at 0.85 Å beneath it as cut"}, "method": {"name": "r²SCAN+rVV10 on a slab, with HSE06 for the band edges that are marked so", "program": "dft", "known_error": "In our tests on ten faces, ionisation energies were on average 0.4 eV off in HSE06 and 0.8 in r²SCAN, and up to 1.1 and 1.7 too low (MgO), and seven faces' affinities 0.3 and 0.4 eV off on average, and up to 0.9 and 1.2; the surface energy is untested."}, "notes": ["The cut breaks 17.0 Cu–O (2.49 Å) bonds per nm², for the two new faces together.", "The slab is bare and stoichiometric. A learned potential (PET-OMat) chose its cut and starting positions, from which r²SCAN+rVV10 relaxed it, with its middle held. A reconstruction may have been missed.", "The remaining notes are on the crystal's structure and ground state.", "r²SCAN binds monovalent Cu in oxides too weakly against divalent Cu and the metal, by about 0.1 eV for each Cu atom in our test against measurement. So it makes Cu₂O unstable against CuO and Cu, though the real one is stable.", "r²SCAN+rVV10 puts Cu's and Ag's filled d levels too high, so such a compound's gap is typically 0.8 to 1.5 eV too narrow, and can close."], "values": {"surface_energy_J_per_m2": 0.31, "ionisation_energy_eV": 5.13, "electron_affinity_eV": 3.57, "ionisation_energy_hse06_eV": 5.99, "electron_affinity_hse06_eV": 2.99, "gap_at_face_eV": 1.56, "tensile_surface_stress_averaged_over_directions_N_per_m": 0.8, "outer_atoms_move_out_from_slab_middle_A": {"Cu": -0.16, "O": -0.01}}, "structure": {"origin_choice": 2, "cell": {"a": 4.298, "b": 10.918, "c": 14.479}, "sites": [["Cu", "16g", 0.125, 0.125, 0.4303], ["S", "8a", 0.125, 0.125, 0.125], ["O", "32h", 0.0709, 0.2971, 0.4355]], "relaxed_in": "r²SCAN+rVV10", "starting_structure": "a calculated one from the Materials Project", "slab": {"atoms": 42, "thickness_A": 21.7, "surface_cell": {"a": 4.3, "b": 5.87, "gamma": 68.5}}}, "ground_state": {"method": "r²SCAN+rVV10", "program": "dft", "energy_above_hull_meV_per_atom": 86, "magnetic_order": "none"}, "run_times": {"this_property": ["The learned potential PET-OMat, first guess at the structure, which DFT may not use (14 atoms): 12 s on 4 vCPUs (Intel Xeon).", "The learned potential PET-OMat, screening and relaxations of candidate slabs, 4 runs: from 4.5 min (at most 128 atoms, 1 face) to 15 min (at most 128 atoms, 15 faces) on 16 vCPUs (AMD EPYC), summing to 32 min.", "r²SCAN+rVV10 relaxation in a fixed cell, 6 runs (cell with vacuum): from 9 s (42 atoms, 12 k-points, 4 steps) to 46 s (70 atoms, 9 k-points, 7 steps) on 16 vCPUs (AMD EPYC), summing to 2.6 min.", "r²SCAN+rVV10 single point, 7 runs (cell with vacuum): from 9 s (28 atoms, 20 k-points) to 30 s (70 atoms, 12 k-points) on 16 vCPUs (AMD EPYC), summing to 2.2 min.", "r²SCAN+rVV10 single point, 5 runs: from 14 s (14 atoms, 80 k-points) to 34 s (42 atoms, 6 k-points, cell with vacuum) on 4 vCPUs (AMD EPYC), summing to 97 s.", "r²SCAN+rVV10 single point with band energies, 3 runs (cell with vacuum): from 44 s (70 atoms, 15 k-points, bands at 21 k-points) to 68 s (70 atoms, 12 k-points, bands at 29 k-points) on 16 vCPUs (AMD EPYC), summing to 2.7 min.", "r²SCAN+rVV10 single point with band energies, 2 runs (14 atoms, bands at 1 k-point): 10 s (75 k-points) and 11 s (81 k-points) on 4 vCPUs (AMD EPYC).", "HSE06 single point with band energies (14 atoms, 81 k-points, bands at 3 k-points): 23 s on 16 vCPUs (AMD EPYC).", "HSE06 single point, 3 runs (cell with vacuum): from 31 s (28 atoms, 9 k-points) to 66 s (42 atoms, 6 k-points) on 16 vCPUs (AMD EPYC), summing to 2.6 min.", "Together these used 11 vCPU-hours.", "These runs were for 3 cuts of its faces together."]}}